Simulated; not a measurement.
{"formula": "Gd5O4(SeO3)2Br3", "space_group": "C2/m", "property": "electric field gradients and quadrupole couplings", "method": {"name": "r²SCAN", "program": "dft", "known_error": "In our tests on 74 crystals, none a known magnet or with a U, 83 quadrupole couplings lay typically 10% from the measured ones, but small ones can be far off, and in four salts with nearly degenerate d orbitals Fe's Mössbauer splittings were mostly 1.6 to 3 times too large."}, "notes": ["The gradients are for atoms at rest. Vzz is the tensor's principal value of largest size. A coupling is the size of eQVzz/h, for the isotope's tabulated quadrupole moment Q (Stone, IAEA, INDC(NDS)-0833, 2021). A site's number counts its element's sites in the structure's order.", "Spin–orbit coupling is left out, which can move the gradients at and beside Gd. In our tests it moved some heavy elements' by next to nothing, and Bi's in Bi₂Se₃ by over half.", "The gradient at Gd1, Gd2 and Gd3 is less sure than the known error says: in our tests on three metals, Gd's was 0.4 to 1.6 times the measured one.", "The gradients are those of the magnetic state, whose order, uneven filling of the orbitals or slight distortion can give a site a gradient or an asymmetry that the structure's symmetry forbids. Where it makes a site's atoms differ, the largest is given. An NQR line leaves out the hyperfine field of that order, which would split it.", "The remaining notes are on the crystal's structure and ground state.", "The gap in r²SCAN is typically 20 to 30% too narrow, by our tests.", "r²SCAN can choose the wrong magnetic order, or give one to a crystal that really has none."], "caution": "Some of these results are doubtful; see the notes after them.", "values": {"sites": {"Gd1": {"Vzz_1e21_V_per_m2": -17.6, "asymmetry": 0.72, "isotope": "155Gd", "quadrupole_coupling_size_MHz": 540, "highest_NQR_line_MHz": 293}, "Gd2": {"Vzz_1e21_V_per_m2": 10.5, "asymmetry": 1.0, "isotope": "155Gd", "quadrupole_coupling_size_MHz": 324, "highest_NQR_line_MHz": 187}, "Gd3": {"Vzz_1e21_V_per_m2": -14.4, "asymmetry": 0.4, "isotope": "155Gd", "quadrupole_coupling_size_MHz": 442, "highest_NQR_line_MHz": 227}, "Se": {"Vzz_1e21_V_per_m2": -35.9, "asymmetry": 0.11}, "Br1": {"Vzz_1e21_V_per_m2": 12.1, "asymmetry": 0.15, "Vzz_axis": "towards a neighbouring Gd", "isotope": "79Br", "quadrupole_coupling_size_MHz": 90.7, "highest_NQR_line_MHz": 45.5}, "Br2": {"Vzz_1e21_V_per_m2": -2.51, "asymmetry": 0.47, "Vzz_axis": "at 75° to its shortest bond (to Gd)", "isotope": "79Br", "quadrupole_coupling_size_MHz": 18.7, "highest_NQR_line_MHz": 9.7}, "O1": {"Vzz_1e21_V_per_m2": 13.8, "asymmetry": 0.12, "isotope": "17O", "quadrupole_coupling_size_MHz": 8.52, "highest_NQR_line_MHz": 2.55}, "O2": {"Vzz_1e21_V_per_m2": 13.4, "asymmetry": 0.07, "isotope": "17O", "quadrupole_coupling_size_MHz": 8.28, "highest_NQR_line_MHz": 2.48}, "O3": {"Vzz_1e21_V_per_m2": -1.3, "asymmetry": 0.58, "isotope": "17O", "quadrupole_coupling_size_MHz": 0.808, "highest_NQR_line_MHz": 0.229}}}, "structure": {"cell": {"a": 12.444, "b": 5.506, "c": 10.126, "beta": 91.77}, "sites": [["Gd", "2a", 0, 0, 0], ["Gd", "4i", 0.2912, 0, 0.1014], ["Gd", "4i", 0.3925, 0, 0.7696], ["Se", "4i", 0.0835, 0, 0.6958], ["Br", "2d", 0, 0.5, 0.5], ["Br", "4i", 0.1796, 0, 0.3623], ["O", "4i", 0.2136, 0, 0.7403], ["O", "8j", 0.0466, 0.2363, 0.7998], ["O", "8j", 0.1463, 0.2533, 0.0579]], "relaxed_in": "r²SCAN", "starting_structure": "a calculated one from the Open Quantum Materials Database"}, "ground_state": {"method": "r²SCAN", "program": "dft", "energy_above_hull_meV_per_atom": 0, "magnetic_order": "antiferromagnetic", "kind_of_order_is_decided_in_this_method": false}, "notes_on_the_results": {"notes": ["By Löwdin's projections, Br1's p orbital along the axis of Vzz holds 1.76 electrons, and the two across it 1.90 each on average; Br2's p orbital along the axis of Vzz holds 1.85 electrons, and the two across it 1.81 each on average. These counts move charge from anions to cations, so they compare only between sites with like neighbours, and to about 0.03 electron. In our tests an imbalance of under 0.2 electron followed the gradient poorly.", "Where the asymmetry is near 1, Vzz's sign and axis say little.", "The remaining notes are on the crystal's structure and ground state.", "The magnetic order is undecided, since the lowest states are too close to rank with confidence."]}, "run_times": {"this_property": ["r²SCAN single point with electric field gradients (40 atoms, 60 k-points, spin-polarised): 86 s on 16 vCPUs (AMD EPYC).", "r²SCAN single point (40 atoms, 60 k-points, spin-polarised): 1.7 min on 16 vCPUs (AMD EPYC).", "Together these used 50 vCPU-minutes."]}}